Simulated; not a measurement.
{"formula": "SrZn2Ge2", "space_group": "I4/mmm", "property": "orbital make-up of the electronic states", "method": {"name": "r²SCAN, with Löwdin's projections of the states", "program": "our DFT code", "known_error": "In our tests on 61 crystals, our DFT code and VASP agreed within 0.05 eV on a centre and 1 point on a share nine times in ten, but another choice of orbitals often changes a share by 10 to 60% of itself, and typically moves a centre by 0.1 eV, or by 0.3 for an early metal's d and 0.7 for a metal's p."}, "notes": ["Our DFT code projects the states on free atoms' orbitals, made orthogonal by Löwdin's method, and our own script averages over energy, so counts and shares are approximate.", "A shell's centre is the mean energy of the middle 80% of its filled states, over all its element's atoms, and its marks are the means around their 10% and 90% points. Its count includes its share of the bonds, so a formally empty shell has one too.", "In our tests against measurement (in arXiv:1505.05245 and arXiv:2007.11150), r²SCAN put the d states of Zn and Cd 1.6 to 3.2 eV too high.", "Energies are from the Fermi level, and states are counted down to −17 eV. A shell may have gaps between its marks, so its centre is a mean and needn't be a level. Weight in a distant band can pull a mark far out, and the centre too.", "Densities of states are of both spins, and are converged to about 5%, except beside narrow peaks and in dips. Those at the Fermi level are averaged over about 0.1 eV, so beside a steep edge they take in its tail.", "The rest of the states lies in shells that aren't named, such as most elements' outer s, or in no orbital, as between the atoms. Most metals' empty p shells aren't projected on, so their neighbours' counts and shares take in part of that weight.", "The empty d shell of Sr is projected on for the shares, and not for the counts.", "The d shell of Sr is wide enough to take in part of the neighbours' states, so its weight at the Fermi level can be too high.", "The remaining notes are on the crystal's structure and ground state.", "A crystal with this formula and space group has been made, but this one began from another, predicted structure, and needn't have the same arrangement of atoms."], "caution": "The crystal's structure or ground state is in some doubt; see the notes after the results.", "structure": {"cell": {"a": 4.411, "c": 10.539}, "sites": [["Sr", "2a", 0, 0, 0], ["Zn", "4e", 0, 0, 0.3828], ["Ge", "4d", 0, 0.5, 0.25]], "relaxed_in": "r²SCAN", "starting_structure": "a calculated one from the Alexandria database"}, "values": {"filled_shells": {"Zn 3d": {"electrons_per_atom": 10.0, "centre_eV": -7.56, "lower_mark_eV": -8.0, "upper_mark_eV": -7.1}, "Ge 4s": {"electrons_per_atom": 1.8, "centre_eV": -8.2, "lower_mark_eV": -10.9, "upper_mark_eV": -2.9}, "Ge 4p": {"electrons_per_atom": 3.4, "centre_eV": -2.93, "lower_mark_eV": -7.4, "upper_mark_eV": -0.7}}, "states_at_the_fermi_level_per_eV_per_atom": 0.32, "mean_states_per_eV_per_atom_in_ranges_from_the_fermi_level": {"−1.5 to 0 eV": 0.37, "−0.3 to 0 eV": 0.35, "0 to 0.3 eV": 0.29, "0 to 1.5 eV": 0.22}, "shares_at_the_fermi_level_percent": {"Ge 4p": 58, "Sr 4d": 16, "Ge 4s": 7, "Zn 3d": 2, "the rest": 17}, "states_at_the_fermi_level_per_eV_per_atom_of_its_element": {"Sr 4d": 0.26, "Zn 3d": 0.013, "Ge 4s": 0.06, "Ge 4p": 0.46}}, "ground_state": {"method": "r²SCAN", "program": "our DFT code", "energy_above_hull_meV_per_atom": 81, "magnetic_order": "none"}, "notes_on_the_results": {"notes": ["Within 1.5 eV of the Fermi level the density of states, per eV and atom and averaged over about 0.1 eV, is highest (0.45) at the lower end of that range. Within 1.5 eV of the Fermi level it is lowest (0.17) at +1.00 eV.", "The remaining notes are on the crystal's structure and ground state.", "The crystal lies 81 meV per atom above another structure of this formula, one built by analogy with a form of SrZn₂Sn₂, in space group P4/nmm."]}, "run_times": {"this_property": ["Our DFT code, r²SCAN single point with density of states, 2 runs (5 atoms, 9×9×9 k-mesh, 16×16×16 k-mesh for the density of states): 32 to 33 s each on 4 vCPUs (AMD EPYC).", "Of these, the runs added for the analysis of the shells (methods run: r²SCAN) used 2.1 vCPU-minutes.", "Of these, the runs added for the analysis of the Fermi level (methods run: r²SCAN) used 2.2 vCPU-minutes.", "A calculation may also rest on runs that weren't added for it."]}}